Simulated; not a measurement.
{"material": "amorphous Ga₇₅Mg₂₅ oxide", "family": "amorphous oxide semiconductors", "design": {"base": "Ga", "second": "Mg", "second_percent": 25, "third": null, "third_percent": 0, "fourth": null, "fourth_percent": 0}, "nominal_atomic_percent": {"Ga": 31.58, "Mg": 10.53, "O": 57.89}, "method": "One cell of this glass, which learned potentials quenched from the melt and DFT then relaxed. One cell's values scatter about the glass's. Springs kept the hot anions from pairing. So fast a quench leaves more disorder than a real glass has, and the composition may really crystallise or unmix. VASP then calculated the cells in r²SCAN+rVV10 at one k-point, without spin. A cell counts as relaxed if no force is over 0.15 eV/Å. A learned potential proposes how the ions follow a strain or a field, and directions in which it slides are pinned. That can leave one cell's modulus a fifth too high. The moduli are Voigt's averages, an upper bound. Neighbours are counted within 1.32 times the cation's usual distance to its three nearest anions, and their means are over the cations. The mean bond length averages each kind of bond's median. The formation energy is from the elements' crystals and molecules, whose runs had their own cutoff and k-meshes, with no correction. The electrons' responses are plain r²SCAN's. The spectrum is of independent electrons on a finer mesh, with the empty bands raised by HSE06's shift. Tauc's line is fitted where α is 30,000 to 200,000 per cm, and no gap is given where it ends well below the cells' lowest transitions. The index is at 633 nm, from ε∞ in a finite field, with that spectrum's dispersion.", "check_against_measurements": {"summary": "Against measurements on dense films and bulk glasses of oxides and oxynitrides, this method's mean error, and its root-mean-square error in a change, were: density 1% low and 5% (45 cases); Young's modulus 18% low and 21% (29 cases); index 1% high and 3% (34 cases); dielectric constant κ 3% low and 37% (76 cases); Tauc gap 13% low and 23% (31 cases, and 1 with no value). Over amorphous materials of all sorts, they were 1% high and 2% for 50 bond lengths, and 1% high and 13% for 53 coordination numbers. No formation energy or thermal conductivity was compared.", "properties": {"density": {"bar": "met", "least_change_taken_as_resolved": "12%"}, "Young's modulus": {"bar": "missed, with an error in a change of 21% (23% among films), against a bar of 11% and 64% for predicting no change", "least_change_taken_as_resolved": "26%"}, "refractive index": {"bar": "missed, with an error in a change of 4.1% among films, against a bar of 3.5% and 19% for predicting no change", "least_change_taken_as_resolved": "7%"}, "dielectric constant κ": {"bar": "missed, with an error in a change of 37% (45% among films), against a bar of 15% and 90% for predicting no change", "least_change_taken_as_resolved": "57%"}, "mean bond length": {"bar": "missed, with an error in a change of 2.7% among films, against a bar of 2% and 22% for predicting no change", "least_change_taken_as_resolved": "4%"}, "mean coordination number": {"bar": "missed, with an error in a change of 13% (15% among films), against a bar of 10% and 69% for predicting no change", "least_change_taken_as_resolved": "17%"}}}, "atoms_in_the_cell": {"Ga": 32, "Mg": 10, "O": 58}, "density_g_per_cm3": 4.652, "youngs_modulus_gpa": 110.074, "mean_coordination": 4.524, "mean_bond_length_angstrom": 1.922, "formation_energy_ev_per_atom": -2.193, "static_dielectric_constant": 10.202, "refractive_index": 1.827, "bulk_modulus_gpa": 95.078, "shear_modulus_gpa": 42.108, "electronic_dielectric_constant": 3.247, "hse06_gap_between_levels_at_gamma_ev": 3.78, "failures": [], "structure_from_the_learned_potential": {"cubic_cell_side_angstrom": 10.702, "positions_angstrom": {"Ga": [[1.641, 2.583, 8.275], [2.401, 7.393, 5.422], [10.667, 2.634, 3.658], [5.106, 5.92, 9.926], [4.324, 5.419, 7.314], [4.113, 9.143, 4.104], [6.814, 0.463, 3.747], [7.695, 5.271, 7.659], [3.284, 0.214, 8.956], [4.749, 8.625, 0.102], [0.951, 9.799, 7.717], [8.459, 6.168, 10.499], [8.418, 6.246, 4.52], [9.079, 0.037, 9.138], [6.643, 3.127, 10.251], [3.503, 3.23, 0.079], [0.25, 5.251, 6.5], [6.3, 0.758, 8.185], [0.748, 5.764, 3.454], [3.969, 0.447, 1.648], [5.229, 2.437, 5.872], [6.552, 5.624, 2.282], [6.947, 8.199, 8.418], [2.262, 6.247, 0.376], [9.895, 0.094, 1.816], [10.644, 8.43, 10.518], [7.208, 9.025, 5.421], [2.605, 3.416, 5.29], [7.709, 8.493, 1.828], [10.324, 9.005, 4.745], [8.83, 3.686, 1.858], [9.458, 3.151, 8.617]], "Mg": [[3.515, 5.847, 2.981], [7.023, 0.387, 0.786], [2.13, 0.511, 5.476], [9.363, 0.966, 6.024], [0.441, 3.708, 0.65], [4.32, 8.819, 7.199], [2.222, 7.094, 8.352], [5.466, 2.82, 2.484], [7.736, 3.532, 4.883], [1.467, 8.859, 2.56]], "O": [[3.632, 7.026, 6.797], [8.189, 6.828, 8.745], [7.868, 0.021, 5.269], [9.329, 1.426, 7.948], [10.323, 9.38, 8.918], [7.223, 2.932, 1.311], [6.341, 9.137, 0.804], [9.041, 7.772, 0.623], [9.325, 2.495, 4.863], [8.899, 0.34, 0.176], [5.059, 4.75, 2.693], [5.87, 9.566, 4.203], [9.438, 4.754, 0.424], [1.517, 3.803, 6.868], [3.664, 2.233, 1.602], [0.047, 4.225, 2.609], [3.099, 2.121, 9.355], [6.72, 6.044, 0.458], [2.246, 5.051, 4.363], [1.43, 2.127, 4.52], [1.046, 7.064, 9.976], [6.552, 2.162, 7.056], [7.977, 4.697, 3.201], [7.467, 5.276, 5.803], [9.553, 4.625, 7.492], [3.17, 9.917, 2.724], [8.769, 8.041, 5.1], [10.152, 5.559, 4.814], [4.022, 6.958, 0.629], [1.703, 6.707, 2.102], [0.931, 7.779, 4.229], [7.346, 7.147, 3.061], [0.107, 10.162, 6.127], [8.13, 10.21, 2.495], [0.341, 2.968, 9.513], [6.255, 8.256, 6.719], [0.038, 10.216, 3.434], [4.295, 4.097, 6.072], [3.401, 5.62, 9.013], [5.922, 5.489, 8.206], [10.017, 2.028, 1.967], [7.518, 9.99, 8.446], [7.84, 3.883, 9.103], [2.507, 9.119, 8.425], [6.302, 1.369, 9.914], [4.719, 10.63, 7.86], [5.72, 0.793, 2.222], [3.01, 9.392, 5.615], [1.068, 6.855, 6.786], [0.528, 9.64, 1.006], [6.299, 2.305, 4.28], [3.747, 7.379, 4.058], [3.804, 10.243, 10.691], [5.089, 4.063, 10.462], [1.798, 0.805, 7.666], [5.282, 7.903, 9.194], [2.222, 4.427, 0.576], [3.64, 1.755, 5.432]]}}, "structure_relaxed_by_dft": {"cubic_cell_side_angstrom": 10.669, "positions_angstrom": {"Ga": [[1.644, 2.572, 8.246], [2.396, 7.348, 5.391], [10.634, 2.644, 3.638], [5.098, 5.91, 9.918], [4.306, 5.382, 7.307], [4.103, 9.109, 4.094], [6.807, 0.471, 3.737], [7.67, 5.244, 7.647], [3.284, 0.215, 8.915], [4.728, 8.608, 0.111], [0.966, 9.744, 7.674], [8.449, 6.153, 10.47], [8.371, 6.225, 4.514], [9.067, 0.036, 9.093], [6.62, 3.109, 10.236], [3.487, 3.22, 0.09], [0.25, 5.248, 6.477], [6.296, 0.757, 8.151], [0.726, 5.788, 3.438], [3.943, 0.447, 1.649], [5.212, 2.408, 5.854], [6.51, 5.612, 2.286], [6.923, 8.172, 8.397], [2.263, 6.218, 0.336], [9.888, 0.109, 1.787], [10.622, 8.401, 10.473], [7.182, 8.997, 5.417], [2.603, 3.408, 5.265], [7.686, 8.48, 1.831], [10.285, 8.985, 4.721], [8.803, 3.686, 1.861], [9.443, 3.151, 8.621]], "Mg": [[3.476, 5.829, 2.93], [7.005, 0.395, 0.786], [2.1, 0.493, 5.433], [9.355, 0.973, 6.004], [0.448, 3.674, 0.675], [4.306, 8.772, 7.188], [2.209, 7.065, 8.313], [5.436, 2.804, 2.482], [7.7, 3.52, 4.886], [1.462, 8.83, 2.534]], "O": [[3.615, 6.981, 6.785], [8.174, 6.812, 8.72], [7.864, 0.02, 5.269], [9.326, 1.433, 7.915], [10.291, 9.332, 8.867], [7.203, 2.895, 1.326], [6.341, 9.119, 0.774], [9.037, 7.747, 0.653], [9.283, 2.485, 4.832], [8.874, 0.354, 0.164], [5.021, 4.723, 2.698], [5.855, 9.545, 4.197], [9.417, 4.724, 0.405], [1.52, 3.807, 6.85], [3.62, 2.232, 1.626], [0.032, 4.24, 2.601], [3.122, 2.127, 9.311], [6.71, 6.034, 0.466], [2.226, 5.072, 4.366], [1.424, 2.13, 4.504], [1.025, 7.022, 9.914], [6.556, 2.178, 7.034], [7.934, 4.688, 3.205], [7.419, 5.257, 5.798], [9.531, 4.616, 7.484], [3.141, 9.888, 2.73], [8.744, 8.012, 5.1], [10.102, 5.537, 4.806], [4.022, 6.934, 0.657], [1.684, 6.708, 2.06], [0.912, 7.745, 4.189], [7.299, 7.144, 3.068], [0.131, 10.148, 6.085], [8.112, 10.206, 2.484], [0.364, 2.95, 9.511], [6.222, 8.202, 6.698], [0.055, 10.192, 3.407], [4.286, 4.069, 6.052], [3.366, 5.6, 9.025], [5.897, 5.458, 8.205], [10.02, 2.035, 1.93], [7.504, 9.958, 8.403], [7.813, 3.868, 9.09], [2.519, 9.07, 8.404], [6.262, 1.352, 9.888], [4.717, 10.593, 7.809], [5.695, 0.787, 2.209], [2.986, 9.342, 5.606], [1.042, 6.872, 6.761], [0.559, 9.632, 0.97], [6.283, 2.295, 4.261], [3.745, 7.342, 4.027], [3.781, 10.219, 10.658], [5.076, 4.059, 10.468], [1.797, 0.794, 7.643], [5.247, 7.879, 9.163], [2.218, 4.41, 0.63], [3.63, 1.715, 5.397]]}}, "run_times": ["melt and quench on the learned potential PET-MAD-S 1.6 (with VASP's single points, to correct its pressure), 6 runs (100 to 102 atoms): 1,532 to 4,631 s each on 16 vCPUs (AMD EPYC, Intel Xeon).", "r²SCAN+rVV10 relaxation in VASP, 6 runs (100 to 102 atoms): 476 to 1,384 s each on 16 vCPUs (AMD EPYC, Intel Xeon).", "r²SCAN response to a field in VASP, 4 runs (100 to 102 atoms): 1,051 to 2,245 s each on 16 vCPUs (AMD EPYC, Intel Xeon).", "r²SCAN+rVV10 force constants in VASP, 4 runs (100 to 102 atoms): 1,199 to 1,836 s each on 16 vCPUs (AMD EPYC, Intel Xeon).", "r²SCAN+rVV10 elastic constants in VASP, 6 runs (100 to 102 atoms): 1,462 to 4,008 s each on 16 vCPUs (AMD EPYC, Intel Xeon).", "HSE06 levels in VASP, 4 runs (100 to 102 atoms): 280 to 324 s each on 16 vCPUs (AMD EPYC, Intel Xeon).", "r²SCAN optical spectrum in VASP, 4 runs (100 to 102 atoms): 1,299 to 2,765 s each on 16 vCPUs (AMD EPYC, Intel Xeon)."]}